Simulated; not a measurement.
{"formula": "Mg8Zn3Ga2", "space_group": "Cmmm", "property": "plasma frequency and Fermi velocity", "method": {"name": "r²SCAN", "program": "The DFT code and BoltzTraP2 26.3.1", "known_error": "In our tests on 28 metals, its plasma frequencies missed the measured ones by 13% in the median and were mostly too high, most of all in the magnets Fe and FeSn, at 1.7 and 2.6 times the measured."}, "notes": ["BoltzTraP2 interpolated the bands from 917 irreducible k-points. The sums over the Fermi surface are at 300 K, without spin–orbit coupling. The plasma frequency is Drude's, unscreened. All electrons are taken to have one mean free path λ, which isn't calculated. Correlations that make electrons heavier are left out."], "values": {"plasma_frequency_eV": 5.06, "rms_fermi_velocity_1e5_m_per_s": 7.63, "resistivity_times_mean_free_path_1e-16_ohm_m2": 15.4, "lowest_plasma_frequency_eV": 4.83, "highest_plasma_frequency_eV": 5.42, "resistivity_times_mean_free_path_along_best_axis_1e-16_ohm_m2": 13.7, "resistivity_times_mean_free_path_along_worst_axis_1e-16_ohm_m2": 17.0}, "structure": {"cell": {"a": 9.034, "b": 13.281, "c": 4.482}, "sites": [["Mg", "4i", 0, 0.1192, 0], ["Mg", "4i", 0, 0.3597, 0], ["Mg", "8q", 0.2485, 0.3694, 0.5], ["Zn", "2c", 0.5, 0, 0.5], ["Zn", "4g", 0.2674, 0, 0], ["Ga", "4j", 0, 0.242, 0.5]], "relaxed_in": "r²SCAN", "starting_structure": "a calculated one from the Alexandria database"}, "ground_state": {"method": "r²SCAN", "program": "dft", "energy_above_hull_meV_per_atom": 78, "magnetic_order": "none"}, "notes_on_the_results": {"notes": ["The plasma frequency is 5.42 eV along c, 4.92 along a and 4.83 along b, with a root mean square of 5.06. On their own k-mesh, these sums have 0.35 states per eV and atom at the Fermi level.", "The resistivity times λ is 13.7 × 10⁻¹⁶ Ω m² along c, 15.9 along a and 17.0 along b, with a harmonic mean of 15.4."]}, "run_times": {"this_property": ["r²SCAN single point with band energies, 7 runs (13 atoms, 180 k-points): from 10 s (bands at 58 k-points) to 33 s (bands at 917 k-points) on 16 vCPUs (AMD EPYC), summing to 2.4 min.", "BoltzTraP2, band interpolation and Boltzmann transport, 4 runs (13 atoms, 8 bands): from 5 s (58 irreducible k-points) to 12 s (917 irreducible k-points) on 4 vCPUs (Intel Xeon), summing to 34 s.", "Together these used 41 vCPU-minutes."]}}